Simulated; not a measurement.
{"formula": "Ti2Pd8Zn", "space_group": "C2/m", "property": "Bader charges", "method": {"name": "r²SCAN, with Bader's analysis of the density", "program": "our DFT code", "known_error": "In our tests on over 100 crystals, our DFT code's and VASP's mean charges of an element differed by 0.01 e in the median, and by about 0.3 e at most, in perchlorates, where our DFT code's match a calculation with all the electrons."}, "notes": ["Sites are numbered by element in the order of the structure's list, and are given only where an element's atoms differ by 0.05 e or more.", "A Bader charge is not an oxidation state: in a salt it's usually smaller, and in an alloy it also counts how the atoms share the space.", "Our own script averages the atoms' charges, and gives any maximum of the density on a bond between two like atoms of a non-metal or metalloid to those atoms.", "Electrons between the atoms, as in an electride, count as an atom's unless the density has a maximum there."], "values": {"mean_charges_e": {"Ti": 1.56, "Pd": -0.45, "Zn": 0.5}, "charges_of_unlike_sites_e": {"Pd1": -0.5, "Pd2": -0.47, "Pd3": -0.53, "Pd4": -0.31}, "mean_basin_volumes_Å3": {"Ti": 9.4, "Pd": 16.7, "Zn": 11.9}}, "structure": {"cell": {"a": 13.862, "b": 3.951, "c": 6.228, "beta": 105.97}, "sites": [["Ti", "4i", 0.2816, 0, 0.3357], ["Pd", "4i", 0.0994, 0, 0.4605], ["Pd", "4i", 0.1769, 0, 0.9184], ["Pd", "4i", 0.3506, 0, 0.7922], ["Pd", "4i", 0.4581, 0, 0.2665], ["Zn", "2a", 0, 0, 0]], "relaxed_in": "r²SCAN", "starting_structure": "a calculated one from the Alexandria database"}, "ground_state": {"method": "r²SCAN", "program": "our DFT code", "energy_above_hull_meV_per_atom": 90, "magnetic_order": "none"}, "run_times": {"this_property": ["Our DFT code, r²SCAN single point with Bader charges (11 atoms, 600 k-points): 32 s on 16 vCPUs (Intel Xeon)."]}}